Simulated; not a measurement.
{"formula": "MgTiO3", "space_group": "R-3", "property": "relaxed structure and ground state", "method": {"name": "vdW-DF2", "program": "VASP 6.6.1", "in_general": "The crystal is relaxed with density functional theory in VASP, a plane-wave PAW code, using vdW-DF2, a nonlocal van der Waals functional, with spin. DFT starts from a learned potential's guess (PET-MAD or PET-OMat) where that lies near the starting structure, and from the starting structure too where the guess goes far. A few collinear magnetic orders are tried wherever a moment survives, and the relaxation keeps the starting symmetry unless such an order lowers it. All this is at 0 K, for perfectly ordered crystals, without zero-point energy, spin–orbit coupling or a Hubbard U. VASP gives the energies, forces and stresses, and our own optimiser moves the atoms and the cell, with the stress corrected for the finite cutoff."}, "values": {"volume_Å3_per_atom": 10.87, "density_g_per_cm3": 3.67, "formation_energy_eV_per_atom": -3.318, "band_gap_eV": 3.39, "least_direct_gap_eV": 3.41, "magnetic_order": "none"}, "structure": {"cell": {"a": 5.15, "c": 14.199}, "sites": [["Mg", "6c", 0, 0, 0.1454], ["Ti", "6c", 0, 0, 0.3574], ["O", "18f", 0.0161, 0.3696, 0.9197]], "relaxed_in": "vdW-DF2", "starting_structure": "a measured one from the Crystallography Open Database", "before_relaxation": {"space_group": "R-3", "cell": {"a": 5.054, "c": 13.898}, "sites": [["Mg", "6c", 0, 0, 0.1444], ["Ti", "6c", 0, 0, 0.355], ["O", "18f", 0.0174, 0.3726, 0.9203]]}}, "measured": ["Measured at an unlisted temperature: a = 5.054 Å and c = 13.898 Å (Yamanaka, American Mineralogist, 2005; COD 9003758). The relaxed volume is 6.1% larger. In the measured cell, the relaxed fractional coordinates put every atom within 0.04 Å of its measured place."], "notes_on_the_results": {"notes": ["Relaxed MgTiO₃: space group R-3, 10 atoms in the primitive cell, 10.87 Å³ per atom, 3.67 g/cm³", "Neighbours: Mg has 6 O (3 at 2.08 and 3 at 2.20 Å) [MgO₆ octahedron, angles 77 to 102°]. Ti has 6 O (3 at 1.89 and 3 at 2.17 Å) [TiO₆ octahedron, uneven bonds, angles 78 to 103°]. O has 2 Ti at 1.89 and 2.17 Å and 2 Mg at 2.08 and 2.20 Å. The shortest Mg–Ti distance is 3.01 Å, Mg–Mg 3.03 Å and Ti–Ti 3.05 Å.", "Formation energy: −3.318 eV per atom, from hcp Mg (space group P6_3/mmc), hcp Ti (space group P6_3/mmc) and O₂ molecules.", "Magnetism: no moments survive from a start with parallel spins.", "Band gap (vdW-DF2): 3.39 eV, indirect, from a point near k = (0.42, −0.39, 0.31) to a point near k = (0.13, 0.37, 0.43). At their nearest, the two edges' k-points lie 0.20 Å⁻¹ apart. The least direct gap is 3.41 eV, at a point near k = (0.02, 0.42, 0.3). Here k is in the reciprocal axes of the conventional cell."]}, "run_times": {"this_calculation": ["VASP, vdW-DF2 single point, 2 runs (10 atoms): 30 s (50 k-points, spin-polarised, light settings) and 78 s (6×6×6 k-mesh) on 16 vCPUs.", "The learned potential PET-OMat, finite-difference Hessian to precondition DFT's relaxation (10 atoms): 7 s on 4 vCPUs (AMD EPYC).", "VASP, vdW-DF2 relaxation (10 atoms, 50 k-points, 5 steps): 83 s on 16 vCPUs (AMD EPYC).", "VASP, vdW-DF2 single point with band energies (10 atoms, 98 k-points, bands at 183 k-points): 2.3 min on 16 vCPUs (Intel Xeon).", "Together these used 88 vCPU-minutes."]}}